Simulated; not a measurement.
{"formula": "Sc2TeS2", "space_group": "Immm", "property": "point defect", "of": {"defect": "interstitial H"}, "method": {"name": "DD-RSH-CAM supercell at one k-point, with the atoms held where r²SCAN+rVV10 left them after a search in PBEsol, and corrected for its size", "program": "VASP 6.6.1, with our DFT code for the band gap and the permittivities, and pydefect 0.10.1 for the correction", "known_error": "Hydrogen's levels were 0.13 eV from measured ones on average in eight semiconductors."}, "notes": ["Charges from +1 to −1 were calculated, in a supercell of 50 atoms whose images lie 10.9 Å apart. There, at one mean-value k-point, away from Γ, VASP relaxed ten defect structures with PBEsol, and then, with r²SCAN+rVV10, the best at each charge that the defect held. A relaxation stops, often at its first step in the second functional, once it is predicted to gain under 4 meV more in the first or 8 meV in the second, and that gain is counted. One that runs out of steps may have up to 50 meV left. The size correction (after Kumagai and Oba) uses a static permittivity of 17 to 24 by axis.", "Only its likeliest places were calculated, so a lower one may have been missed. Only the nearest neighbours are listed, so longer bonds may be left out.", "The remaining notes are on the crystal's structure and ground state.", "Without spin–orbit coupling, a narrow gap in r²SCAN+rVV10 of a compound of Sb, Te, Hg or Tl can be too wide as well as too narrow."], "structure": {"cell": {"a": 3.9, "b": 5.079, "c": 12.531}, "sites": [["Sc", "4i", 0, 0, 0.1707], ["Te", "2b", 0, 0.5, 0.5], ["S", "4j", 0.5, 0, 0.3044]], "relaxed_in": "r²SCAN+rVV10", "starting_structure": "a calculated one, made by putting other elements into a structure from the Materials Project or the Crystallography Open Database and relaxing it with the learned potential PET-OMat"}, "values": {"host_band_gap_eV": 1.77, "stable_charges": [1, -1], "transition_levels": [{"charges": "+1/-1", "above_valence_band_eV": 1.43, "below_conduction_band_eV": 0.33}]}, "ground_state": {"method": "r²SCAN+rVV10", "program": "our DFT code", "energy_above_hull_meV_per_atom": 25, "magnetic_order": "none"}, "notes_on_the_results": {"notes": ["VASP then ran DD-RSH-CAM on two of the defect's structures and on the perfect cell, with the atoms held. Those are the states that were stable in r²SCAN or might become so, and the hybrid hasn't tested any other charge. The valence-band top is the perfect cell's highest level, moved by r²SCAN's step from its k-point to the true top, and the gap of 1.8 eV is DD-RSH-CAM's by our DFT code. These values leave out spin–orbit coupling, which narrows the ground state's gap by 0.08 eV. DD-RSH-CAM's share of exact exchange falls from 100% at short range to 11% at long range, which is the inverse of the crystal's electronic permittivity, and is half way between at 0.4 Å.", "As the Fermi level rises through the gap, the defect's charge goes from +1 to −1. (+1/−1) lies 1.43 eV above the valence-band top and 0.33 eV below the conduction-band bottom. It takes more than one electron at once (negative U), and there the charge 0 lies 0.31 eV higher by a hydrogen-like estimate.", "Counting from the valence-band top, the study from r²SCAN+rVV10's energies, in HSE06's gap of 1.5 eV, has (+1/−1) at 1.22 eV. That puts (+1/−1) 0.30 eV below HSE06's conduction-band bottom.", "At a charge of +1, it has 1 Te at 1.81 Å. At a charge of −1, it has 3 Sc at 2.03 to 2.16 Å and 1 S at 2.44 Å."]}, "run_times": {"this_property": ["Our DFT code, r²SCAN DFPT permittivity and Born charges with their ground state (5 atoms, 144 k-points, 576-point k-mesh for the density and further k-points of its own for the field's response): 72 s on 4 vCPUs (AMD EPYC).", "Our DFT code, RPA@r²SCAN dielectric matrix at one q-point with its ground state (5 atoms, 9 k-points, 1,114 empty bands, 150 eV screening cutoff): 15 s on 16 vCPUs (Intel Xeon).", "Our DFT code, DD-RSH-CAM single point (5 atoms, 144 k-points): 43 s on 16 vCPUs (Intel Xeon).", "Our DFT code, DD-RSH-CAM's screened stand-in single point with band energies (5 atoms, 144 k-points, bands at 6 k-points): 74 s on 16 vCPUs (Intel Xeon).", "Our DFT code, r²SCAN single point, 2 runs (5 atoms): 5 s (72 k-points) and 12 s (320 k-points) on 4 vCPUs (AMD EPYC).", "Our DFT code, r²SCAN single point with band energies, 3 runs (5 atoms, 72 k-points): from 7 s (bands at 12 k-points) to 46 s (bands at 109 k-points) on 4 vCPUs, summing to 61 s.", "Our DFT code, HSE06 single point with band energies (5 atoms, 144 k-points, bands at 6 k-points): 1.8 min on 16 vCPUs (Intel Xeon).", "Our DFT code, r²SCAN single point with band energies (5 atoms, 243 k-points, bands at 4 k-points): 4 s on 4 vCPUs (AMD EPYC 9R45).", "Our DFT code, r²SCAN DFPT Γ-point phonons, permittivity and Born charges with their ground state (5 atoms, 144 k-points, 576-point k-mesh for the density and further k-points of its own for the field's response): 1.9 min on 4 vCPUs (Intel Xeon Platinum 8375C).", "pydefect, finite-size charge corrections, 12 runs: 2 to 5 s each on 4 vCPUs, summing to 32 s.", "Its runs, timed or not, include those on the perfect crystal, and the semilocal search for the defect's structures."]}}